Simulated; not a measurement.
{"material": "amorphous B₆₈H₃₂ at 1.469 g/cm³", "family": "covalent amorphous films", "design": {"base": "B", "second": "H", "second_percent": 32, "third": null, "third_percent": 0, "fourth": null, "fourth_percent": 0, "packing": 72}, "nominal_atomic_percent": {"B": 68.0, "H": 32.0}, "method": "One cell of this glass, which learned potentials quenched from the melt and DFT then relaxed. One cell's values scatter about the glass's. Springs hindered gas molecules from forming while it was hot, and where there is Si they also hinder any O from bonding to C or H. The density is an input. So fast a quench leaves far more dangling bonds than a real film has, and the composition may really crystallise or unmix. VASP then calculated the cells in r²SCAN+rVV10 at one k-point, without spin. A cell counts as relaxed if no force is over 0.15 eV/Å. A learned potential proposes how the ions follow a strain or a field, and directions in which it slides are pinned. That can leave one cell's modulus a fifth too high. The moduli are Voigt's averages, an upper bound. Neighbours are counted within 0.4 Å of the sum of their covalent radii but not across four-membered rings, and their means are over the atoms other than hydrogen. The mean bond length averages each kind of bond's median, and leaves out bonds to hydrogen. The formation energy is from the elements' crystals and molecules, whose runs had their own cutoff and k-meshes, with no correction. The electrons' responses are plain r²SCAN's. The spectrum is of independent electrons on a finer mesh, with the empty bands raised by HSE06's shift. The index is at 633 nm, from ε∞ in a finite field, with that spectrum's dispersion. A defect's absorption can pull a cell's index below √ε∞.", "check_against_measurements": {"summary": "Against measurements on deposited films, at their measured densities, this method's mean error, and its root-mean-square error in a change, were: Young's modulus 15% high and 31% (9 cases, and 4 with no value); index 31% high and 76% (10 cases, and 7 with no value); dielectric constant κ 4% low and 23% (13 cases, and 1 with no value). Over amorphous materials of all sorts, they were 1% high and 2% for 50 bond lengths, and 1% high and 13% for 53 coordination numbers. The index did no better than predicting no change. No formation energy or thermal conductivity was compared.", "properties": {"Young's modulus": {"bar": "missed, with an error in a change of 31%, against a bar of 22% and 143% for predicting no change", "least_change_taken_as_resolved": "37%"}, "dielectric constant κ": {"bar": "missed, with an error in a change of 23%, against a bar of 15% and 40% for predicting no change", "least_change_taken_as_resolved": "27%"}, "mean bond length": {"bar": "missed, with an error in a change of 2.7% among films, against a bar of 2% and 22% for predicting no change", "least_change_taken_as_resolved": "4%"}, "mean coordination number": {"bar": "missed, with an error in a change of 13% (15% among films), against a bar of 10% and 69% for predicting no change", "least_change_taken_as_resolved": "17%"}}, "failed": {"refractive index": "an error in a change of 76%, against a bar of 3.5% and 18% for predicting no change"}}, "atoms_in_the_cell": {"B": 87, "H": 41}, "density_g_per_cm3": 1.469, "youngs_modulus_gpa": 87.957, "mean_coordination": 6.126, "mean_bond_length_angstrom": 1.783, "formation_energy_ev_per_atom": 0.058, "pressure_gpa": 0.719, "bulk_modulus_gpa": 48.774, "shear_modulus_gpa": 36.666, "failures": [], "structure_from_the_learned_potential": {"cubic_cell_side_angstrom": 10.353, "positions_angstrom": {"B": [[7.108, 5.342, 0.141], [1.139, 4.335, 5.763], [4.316, 10.109, 2.909], [3.993, 0.449, 1.344], [0.977, 1.512, 7.229], [1.644, 3.073, 6.897], [6.197, 1.381, 6.979], [6.206, 8.795, 6.705], [2.663, 3.51, 5.525], [3.852, 4.53, 6.278], [10.154, 0.072, 9.612], [7.085, 8.356, 1.058], [8.191, 6.325, 2.975], [1.18, 8.739, 7.62], [6.57, 7.989, 9.725], [3.99, 9.541, 8.593], [0.865, 8.993, 9.612], [8.29, 7.855, 10.226], [1.217, 2.09, 3.383], [3.015, 6.741, 8.86], [1.447, 0.365, 2.67], [2.128, 7.177, 7.492], [3.915, 4.503, 7.974], [9.567, 8.819, 9.873], [9.747, 1.153, 6.328], [2.316, 0.636, 1.058], [5.028, 0.236, 9.469], [6.578, 0.549, 8.733], [1.595, 5.721, 8.439], [3.127, 5.148, 9.388], [4.647, 8.628, 7.357], [1.254, 5.979, 6.459], [3.98, 7.088, 7.287], [7.155, 10.147, 7.277], [3.913, 1.12, 4.196], [5.854, 6.346, 9.765], [2.695, 2.511, 4.213], [8.594, 6.183, 0.226], [3.432, 2.171, 1.455], [4.004, 2.735, 3.178], [2.089, 1.079, 8.576], [2.205, 9.775, 8.771], [0.979, 0.545, 5.692], [3.755, 8.495, 4.703], [3.704, 10.283, 6.959], [9.886, 0.707, 7.995], [2.34, 8.194, 9.12], [4.762, 9.372, 5.805], [7.012, 4.185, 1.455], [6.743, 6.829, 1.971], [4.18, 6.11, 5.712], [9.403, 5.822, 1.75], [5.753, 5.603, 1.229], [1.562, 2.015, 1.696], [8.328, 7.203, 1.484], [0.464, 1.585, 9.121], [1.447, 0.4, 9.992], [6.757, 5.289, 2.836], [1.036, 9.185, 5.9], [2.577, 5.353, 5.26], [8.364, 4.604, 2.542], [2.411, 3.167, 2.644], [5.599, 7.456, 0.776], [8.861, 10.094, 7.017], [1.979, 10.284, 7.034], [3.776, 0.93, 8.495], [0.807, 4.457, 7.454], [6.291, 10.278, 5.762], [7.541, 6.574, 9.25], [4.744, 0.771, 5.708], [2.855, 9.659, 2.024], [2.749, 7.082, 5.868], [4.565, 5.929, 8.75], [2.29, 3.896, 8.361], [2.822, 9.9, 3.793], [8.61, 4.542, 0.781], [9.855, 8.637, 6.695], [4.796, 1.373, 2.546], [2.003, 0.941, 4.384], [9.836, 9.948, 5.517], [3.384, 3.097, 7.006], [9.923, 9.347, 8.265], [5.945, 9.161, 8.61], [5.017, 5.529, 7.097], [5.313, 1.751, 8.605], [4.393, 1.706, 7.111], [2.06, 8.418, 4.784]], "H": [[7.098, 9.416, 1.594], [4.295, 7.796, 3.914], [6.184, 5.369, 6.964], [6.88, 2.307, 6.656], [4.528, 7.882, 1.027], [9.366, 9.76, 4.443], [5.96, 1.538, 2.42], [6.972, 0.058, 4.794], [7.473, 0.863, 9.452], [8.435, 6.878, 3.997], [4.666, 5.175, 1.396], [2.14, 3.215, 9.322], [10.051, 4.311, 7.849], [3.105, 4.82, 0.165], [4.797, 3.585, 3.396], [8.789, 3.788, 3.288], [0.415, 10.122, 2.608], [6.094, 5.046, 3.779], [4.958, 0.162, 0.425], [0.161, 2.652, 9.496], [0.257, 6.491, 6.085], [5.462, 2.806, 9.146], [9.326, 7.595, 6.536], [1.425, 7.847, 3.942], [9.183, 2.123, 5.949], [2.619, 8.557, 1.654], [0.112, 2.403, 3.688], [3.825, 2.803, 0.527], [0.274, 4.197, 4.966], [5.256, 9.419, 3.075], [6.784, 7.783, 6.449], [9.166, 3.715, 0.144], [0.222, 5.954, 1.869], [6.531, 3.118, 1.317], [0.705, 2.47, 1.023], [2.522, 5.461, 4.076], [7.886, 6.25, 8.164], [0.702, 5.968, 9.197], [2.197, 4.309, 2.388], [4.94, 6.3, 4.837], [9.288, 10.081, 0.138]]}}, "structure_relaxed_by_dft": {"cubic_cell_side_angstrom": 10.353, "positions_angstrom": {"B": [[7.139, 5.333, 0.127], [1.146, 4.397, 5.757], [4.378, 10.031, 2.83], [4.021, 0.401, 1.311], [0.971, 1.582, 7.256], [1.654, 3.138, 6.943], [6.211, 1.409, 7.052], [6.193, 8.812, 6.678], [2.649, 3.529, 5.554], [3.885, 4.514, 6.077], [10.131, 0.092, 9.616], [7.122, 8.344, 1.054], [8.214, 6.294, 2.962], [1.201, 8.769, 7.488], [6.583, 7.983, 9.713], [3.952, 9.537, 8.585], [0.895, 9.04, 9.721], [8.322, 7.855, 10.197], [1.186, 1.989, 3.506], [2.988, 6.769, 8.848], [1.493, 0.228, 2.676], [2.131, 7.188, 7.463], [3.995, 4.406, 8.162], [9.635, 8.772, 9.844], [9.696, 1.226, 6.36], [2.299, 0.6, 1.063], [4.991, 0.257, 9.524], [6.569, 0.543, 8.803], [1.594, 5.768, 8.533], [3.094, 5.196, 9.457], [4.664, 8.621, 7.398], [1.257, 6.043, 6.34], [3.993, 7.08, 7.272], [7.138, 10.194, 7.339], [3.925, 1.1, 4.222], [5.881, 6.316, 9.751], [2.685, 2.484, 4.282], [8.606, 6.154, 0.214], [3.378, 2.12, 1.495], [3.986, 2.67, 3.193], [2.095, 1.12, 8.599], [2.1, 9.781, 8.682], [0.888, 0.64, 5.747], [3.843, 8.496, 4.638], [3.711, 10.315, 6.954], [9.859, 0.767, 8.01], [2.438, 8.273, 9.092], [4.798, 9.406, 5.777], [7.022, 4.17, 1.411], [6.795, 6.791, 1.932], [4.201, 6.09, 5.705], [9.433, 5.776, 1.748], [5.77, 5.582, 1.204], [1.533, 1.892, 1.784], [8.358, 7.18, 1.478], [0.458, 1.599, 9.146], [1.437, 0.401, 9.991], [6.768, 5.279, 2.801], [1.017, 9.281, 5.79], [2.597, 5.392, 5.148], [8.367, 4.566, 2.519], [2.307, 3.096, 2.744], [5.636, 7.425, 0.784], [8.845, 10.135, 7.04], [1.989, 10.353, 6.933], [3.76, 0.96, 8.57], [0.813, 4.588, 7.424], [6.317, 10.299, 5.793], [7.567, 6.554, 9.221], [4.731, 0.818, 5.754], [2.93, 9.587, 1.95], [2.755, 7.081, 5.854], [4.553, 5.919, 8.753], [2.249, 3.997, 8.385], [2.897, 9.817, 3.737], [8.631, 4.51, 0.758], [9.865, 8.685, 6.669], [4.783, 1.373, 2.517], [2.098, 0.796, 4.369], [9.778, 10.025, 5.502], [3.432, 3.213, 7.059], [9.944, 9.359, 8.23], [5.961, 9.17, 8.615], [4.977, 5.435, 7.123], [5.276, 1.762, 8.676], [4.415, 1.745, 7.152], [2.096, 8.425, 4.726]], "H": [[7.077, 9.408, 1.585], [4.258, 7.725, 3.833], [6.132, 5.182, 6.967], [6.894, 2.341, 6.752], [4.562, 7.822, 1.063], [9.285, 9.885, 4.433], [5.95, 1.539, 2.371], [7.009, 0.084, 4.834], [7.419, 0.862, 9.585], [8.411, 6.797, 4.023], [4.687, 5.147, 1.388], [2.07, 3.311, 9.335], [10.037, 4.459, 7.781], [3.044, 4.955, 0.258], [4.728, 3.563, 3.449], [8.773, 3.739, 3.265], [0.469, 9.974, 2.635], [6.079, 5.027, 3.723], [5.028, 0.076, 0.47], [0.161, 2.683, 9.491], [0.305, 6.574, 5.904], [5.376, 2.83, 9.234], [9.317, 7.655, 6.5], [1.5, 7.903, 3.813], [9.139, 2.206, 5.996], [2.719, 8.487, 1.553], [0.087, 2.321, 3.787], [3.693, 2.834, 0.598], [0.279, 4.223, 4.969], [5.344, 9.373, 2.974], [6.775, 7.82, 6.358], [9.154, 3.654, 0.128], [0.255, 5.897, 1.872], [6.504, 3.116, 1.299], [0.607, 2.312, 1.165], [2.549, 5.507, 3.968], [7.87, 6.229, 8.119], [0.696, 6.036, 9.275], [2.029, 4.223, 2.502], [5.001, 6.284, 4.864], [9.201, 10.08, 0.034]]}}, "run_times": ["melt and quenches on learned NEPs in LAMMPS, and an anneal on PET-MAD-S 1.6, 6 runs (128 atoms): 4,675 to 6,963 s each on 4 vCPUs (AMD EPYC).", "r²SCAN+rVV10 relaxation in VASP, 5 runs (128 atoms): 618 to 1,333 s each on 16 vCPUs (AMD EPYC, Intel Xeon).", "r²SCAN response to a field in VASP, 3 runs (128 atoms): 707 to 1,376 s each on 16 vCPUs (AMD EPYC).", "r²SCAN+rVV10 force constants in VASP, 3 runs (128 atoms): 551 to 590 s each on 16 vCPUs (AMD EPYC, Intel Xeon).", "r²SCAN+rVV10 elastic constants in VASP, 5 runs (128 atoms): 663 to 1,547 s each on 16 vCPUs (AMD EPYC, Intel Xeon).", "HSE06 levels in VASP, 3 runs (128 atoms): 53 to 78 s each on 16 vCPUs (AMD EPYC).", "r²SCAN optical spectrum in VASP, 3 runs (128 atoms): 180 to 259 s each on 16 vCPUs (AMD EPYC, Intel Xeon)."]}